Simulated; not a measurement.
{"formula": "Cs2UF6", "space_group": "Immm", "property": "orbital make-up of the electronic states", "method": {"name": "r²SCAN+U (U = 1 eV on uranium), with Löwdin's projections of the states", "program": "dft", "known_error": "We haven't tested it with a U on an f shell, and without a U another choice of orbitals often changes a share by 10 to 60% of itself, and typically moves a centre by 0.1 eV, or by 0.3 for an early metal's d and 0.7 for a metal's p."}, "notes": ["The DFT code projects the states on free atoms' orbitals, made orthogonal by Löwdin's method, and our own script averages over energy, so counts and shares are approximate.", "A shell's centre is the mean energy of the middle 80% of its filled states, over all its element's atoms, and its marks are the means around their 10% and 90% points. Its count includes its share of the bonds, so a formally empty shell has one too.", "What a shell has below the lowest energy that is counted, as in the 2s bands of N, O and F, is left out, so its count can be short.", "Energies are from the valence-band top, and states are counted down to −12 eV, or −17 for Cs 5p. A shell may have gaps between its marks, so its centre is a mean and needn't be a level. Weight in a distant band can pull a mark far out, and the centre too.", "The U lowers the filled states of the shell that it acts on and raises the empty ones, so these figures depend on its size.", "In reality the 5f states of U are much changed by spin–orbit coupling and by correlation, which are left out, so their figures are only a rough guide.", "The shares of the highest filled and the lowest empty state are means over any states that are degenerate with them. Those within 0.3 eV can differ, since a flatter band nearby can outweigh that state.", "The rest of the states lies in shells that aren't named, such as most elements' outer s, or in no orbital, as between the atoms. Most metals' empty p shells aren't projected on, so their neighbours' counts and shares take in part of that weight.", "The empty d shell of Cs isn't projected on, so the other atoms' shares take in part of that weight.", "The d shell of U is wide enough to take in part of the neighbours' states, so its weight in the filled states can be too high.", "These states are calculated without spin–orbit coupling, which would split Cs 5p.", "The remaining notes are on the crystal's structure and ground state.", "The ground state's moments on uranium are the spins alone, without the orbital moments that spin–orbit coupling brings. The real moments on uranium, and their order, may be quite different, or they may vanish.", "In our tests on UO₂, CeO₂ and CeF₃, the gap in r²SCAN+U was about 1 to 3 eV too narrow (against the measured gaps in Chen and Kaltsoyannis, J. Phys. Chem. C 126, 11426, 2022; Lukens et al., Chemical Science, 2023; and Itoh et al., Journal of Luminescence, 2009).", "With spin–orbit coupling a gap in r²SCAN+U is usually too narrow, so it needn't be nearer the real one than the gap without.", "r²SCAN+U can choose the wrong magnetic order, or give one to a crystal that really has none."], "caution": "The crystal's structure or ground state is in some doubt; see the notes after the results.", "structure": {"cell": {"a": 4.186, "b": 6.902, "c": 13.223}, "sites": [["Cs", "4i", 0, 0, 0.3357], ["U", "2a", 0, 0, 0], ["F", "4h", 0, 0.3221, 0.5], ["F", "8l", 0, 0.2019, 0.1299]], "relaxed_in": "r²SCAN+U (U = 1 eV on uranium)", "starting_structure": "a guess, made by putting other elements into another crystal's structure, and relaxing or resizing it with learned potentials"}, "values": {"filled_shells": {"Cs 5p": {"electrons_per_atom": 5.9, "centre_eV": -7.74, "lower_mark_eV": -8.1, "upper_mark_eV": -6.2}, "U 6d": {"electrons_per_atom": 1.1, "centre_eV": -5.42, "lower_mark_eV": -6.4, "upper_mark_eV": -4.7}, "U 5f": {"electrons_per_atom": 2.6, "centre_eV": -1.13, "lower_mark_eV": -4.7, "upper_mark_eV": 0.0}, "F 2p": {"electrons_per_atom": 5.6, "centre_eV": -4.46, "lower_mark_eV": -5.7, "upper_mark_eV": -3.6}}, "shares_within_0.3_eV_of_the_valence_band_top_percent": {"U 5f": 93, "F 2p": 6, "the rest": 1}, "shares_within_0.3_eV_of_the_conduction_band_bottom_percent": {"U 5f": 92, "F 2p": 6, "the rest": 2}, "shares_of_the_highest_filled_state_percent": {"U 5f": 89, "F 2p": 10, "the rest": 1}, "shares_of_the_lowest_empty_state_percent": {"U 5f": 96, "F 2p": 4, "the rest": 1}, "other_spins_edge_below_the_valence_band_top_eV": 3.33, "other_spins_edge_above_the_conduction_band_bottom_eV": 0.93, "top_and_bottom_have_opposite_spins": false}, "ground_state": {"method": "r²SCAN+U", "program": "dft", "energy_above_hull_meV_per_atom": 8, "magnetic_order": "ferromagnetic", "kind_of_order_is_decided_in_this_method": false}, "notes_on_the_results": {"notes": ["The highest energy at which Cs 5p holds most of the states is −7.33 eV, and the next band begins 1.35 eV above that.", "The remaining notes are on the crystal's structure and ground state.", "The crystal lies 8 meV per atom above another structure of this formula, one built by analogy with a form of Rb₂UF₆, in space group Cmcm.", "The magnetic order is undecided, since the lowest states are too close to rank with confidence.", "The electrons with a U may settle in several states, and this is the lowest that a search found in this cell."]}, "run_times": {"this_property": ["r²SCAN+U single point with density of states (9 atoms, 7×7×7 k-mesh, 14×14×14 k-mesh for the density of states, spin-polarised): 85 s on 16 vCPUs (Intel Xeon)."]}}